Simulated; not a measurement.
{"formula": "Tl2InAlSe4", "space_group": "C2", "property": "orbital make-up of the electronic states", "method": {"name": "r²SCAN+rVV10, with Löwdin's projections of the states", "program": "our DFT code", "known_error": "In our tests on 61 crystals, our DFT code and VASP agreed within 0.05 eV on a centre and 1 point on a share nine times in ten, but another choice of orbitals often changes a share by 10 to 60% of itself, and typically moves a centre by 0.1 eV, or by 0.3 for an early metal's d and 0.7 for a metal's p."}, "notes": ["Our DFT code projects the states on free atoms' orbitals, made orthogonal by Löwdin's method, and our own script averages over energy, so counts and shares are approximate.", "A shell's centre is the mean energy of the middle 80% of its filled states, over all its element's atoms, and its marks are the means around their 10% and 90% points. Its count includes its share of the bonds, so a formally empty shell has one too.", "Energies are from the valence-band top, and states are counted down to −17 eV. A shell may have gaps between its marks, so its centre is a mean and needn't be a level. Weight in a distant band can pull a mark far out, and the centre too.", "The shares of the highest filled and the lowest empty state are means over any states that are degenerate with them. Those within 0.3 eV can differ, since a flatter band nearby can outweigh that state.", "The rest of the states lies in shells that aren't named, such as most elements' outer s, or in no orbital, as between the atoms.", "These states are calculated without spin–orbit coupling, which would split In 5p, Se 4p and Tl 6p.", "The remaining notes are on the crystal's structure and ground state.", "The gap in r²SCAN+rVV10 is typically 20 to 30% too narrow, by our tests.", "With spin–orbit coupling a gap in r²SCAN+rVV10 is usually too narrow, so it needn't be nearer the real one than the gap without."], "values": {"filled_shells": {"Tl 6s": {"electrons_per_atom": 1.9, "centre_eV": -4.26, "lower_mark_eV": -5.7, "upper_mark_eV": -0.6}, "Tl 6p": {"electrons_per_atom": 0.9, "centre_eV": null, "lower_mark_eV": null, "upper_mark_eV": -1.1}, "In 5s": {"electrons_per_atom": 1.0, "centre_eV": -5.97, "lower_mark_eV": -12.2, "upper_mark_eV": -3.0}, "In 5p": {"electrons_per_atom": 1.6, "centre_eV": null, "lower_mark_eV": null, "upper_mark_eV": -1.3}, "Al 3p": {"electrons_per_atom": 1.7, "centre_eV": null, "lower_mark_eV": null, "upper_mark_eV": -1.7}, "Se 4p": {"electrons_per_atom": 4.6, "centre_eV": -2.21, "lower_mark_eV": -5.2, "upper_mark_eV": -0.7}}, "shares_within_0.3_eV_of_the_valence_band_top_percent": {"Se 4p": 71, "Tl 6s": 20, "Tl 6p": 2, "In 5p": 2, "In 5s": 1, "Al 3p": 1, "the rest": 3}, "shares_within_0.3_eV_of_the_conduction_band_bottom_percent": {"Tl 6p": 29, "In 5s": 24, "Se 4p": 24, "Al 3p": 4, "In 5p": 4, "Tl 6s": 1, "the rest": 14}, "shares_of_the_highest_filled_state_percent": {"Se 4p": 75, "Tl 6s": 21, "In 5s": 1, "the rest": 3}, "shares_of_the_lowest_empty_state_percent": {"Tl 6p": 29, "In 5s": 24, "Se 4p": 18, "In 5p": 9, "Al 3p": 5, "Tl 6s": 1, "the rest": 14}}, "structure": {"cell": {"a": 9.977, "b": 8.691, "c": 7.342, "beta": 132.6}, "sites": [["Tl", "2a", 0, 0, 0], ["Tl", "2b", 0, 0.7509, 0.5], ["In", "2a", 0, 0.5356, 0], ["Al", "2b", 0, 0.2885, 0.5], ["Se", "4c", 0.1743, 0.423, 0.4361], ["Se", "4c", 0.2299, 0.1802, 0.9043]], "relaxed_in": "r²SCAN+rVV10", "starting_structure": "a calculated one from the Alexandria database"}, "ground_state": {"method": "r²SCAN+rVV10", "program": "our DFT code", "energy_above_hull_meV_per_atom": 61, "magnetic_order": "none"}, "notes_on_the_results": {"notes": ["Part of Tl 6p lies far down, among the s bands, which pull its lower mark down to −12.6 eV, and can pull its centre too, which comes out at −3.60 eV, so neither is given as a value.", "Part of In 5p lies far down, among the s bands, which pull its lower mark down to −12.6 eV, and can pull its centre too, which comes out at −5.10 eV, so neither is given as a value.", "Part of Al 3p lies far down, among the s bands, which pull its lower mark down to −12.6 eV, and can pull its centre too, which comes out at −5.76 eV, so neither is given as a value."]}, "run_times": {"this_property": ["Our DFT code, r²SCAN+rVV10 single point with density of states (8 atoms, 5×5×5 k-mesh, 10×10×10 k-mesh for the density of states): 81 s on 16 vCPUs (Intel Xeon)."]}}